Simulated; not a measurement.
{"formula": "Sc5Ga3", "space_group": "P6_3/mcm", "property": "relaxed structure and ground state", "method": {"name": "r²SCANh", "program": "dft", "in_general": "The crystal is relaxed with density functional theory in a plane-wave PAW code, using r²SCANh, a hybrid of r²SCAN with a tenth of exact exchange, with spin. DFT starts from a learned potential's guess (PET-MAD or PET-OMat) where that lies near the starting structure, and from the starting structure too where the guess goes far. A few collinear magnetic orders are tried wherever a moment survives, and the relaxation keeps the starting symmetry unless such an order lowers it. All this is at 0 K, for perfectly ordered crystals, without zero-point energy, spin–orbit coupling, a Hubbard U or long-range dispersion forces. Here r²SCAN relaxes each crystal first and searches its magnetic orders. r²SCANh then relaxes it again on a coarser k-mesh, and its energy is corrected to the usual mesh by the change that r²SCAN shows between the two. That leaves an error of about 2 meV per atom in an insulator, and up to 20 in a metal. Where both functionals give a crystal no moments and a gap of over 0.15 eV, and r²SCAN shows that the coarser mesh displaces its structure, that is corrected in the same way."}, "notes": ["r²SCANh began from r²SCAN's result, and ran on a coarser k-mesh. Its energy is corrected to the usual mesh by the change that r²SCAN shows between the two, which in a metal leaves it uncertain by 5 to 20 meV per atom."], "values": {"volume_Å3_per_atom": 21.06, "density_g_per_cm3": 4.28, "formation_energy_eV_per_atom": -0.597, "band_gap_eV": 0.0, "magnetic_order": "none"}, "structure": {"cell": {"a": 8.068, "c": 5.978}, "sites": [["Sc", "4d", "1/3", "2/3", 0], ["Sc", "6g", 0.2488, 0, 0.25], ["Ga", "6g", 0.6058, 0, 0.25]], "relaxed_in": "r²SCANh", "starting_structure": "a calculated one from the Materials Project", "before_relaxation": {"space_group": "P6_3/mcm", "cell": {"a": 8.092, "c": 5.948}, "sites": [["Sc", "4d", "1/3", "2/3", 0], ["Sc", "6g", 0.2447, 0, 0.25], ["Ga", "6g", 0.603, 0, 0.25]]}}, "notes_on_the_results": {"notes": ["Relaxed Sc₅Ga₃: space group P6_3/mcm, 16 atoms in the primitive cell, 21.06 Å³ per atom, 4.28 g/cm³", "Neighbours: Sc1 has 6 Ga at 2.90 Å and 8 Sc (2 at 2.99 and 6 at 3.43 Å). Sc2 has 5 Ga (2 at 2.79, 1 at 2.88 and 2 at 3.21 Å) and 10 Sc (4 at 3.43, 2 at 3.48 and 4 at 3.60 Å). Ga has 9 Sc at 2.79 to 3.21 Å. The shortest Ga–Ga distance is 3.44 Å.", "Formation energy: −0.597 eV per atom, from hcp Sc (space group P6_3/mmc, ferromagnetic in the lowest state that our search found in r²SCANh, unlike the real metal; the moments lower it by about 75 meV per atom) and α-Ga (space group Cmce).", "Magnetism: no moments. No lower state with moments came from a search in r²SCAN.", "r²SCAN had relaxed the crystal to 21.00 Å³ per atom.", "Band gap (r²SCANh): none, so it is a metal."]}, "run_times": {"this_calculation": ["The learned potential PET-MAD, first guess at the structure, which DFT may not use (16 atoms): 12 s on 4 vCPUs (Intel Xeon).", "r²SCAN single point, 11 runs (16 atoms): from 12 s (36 k-points, spin-polarised) to 52 s (150 k-points, spin-polarised, light settings) on 4 vCPUs (AMD EPYC), summing to 4.9 min.", "r²SCAN single point, 9 runs (spin-polarised, light settings): from 19 s (16 atoms, 150 k-points) to 81 s (32 atoms, 108 k-points) on 16 vCPUs (AMD EPYC), summing to 7.3 min.", "r²SCAN relaxation, 2 runs (16 atoms, 150 k-points, spin-polarised, 6 steps): 22 to 34 s each on 16 vCPUs (AMD EPYC).", "r²SCANh relaxation (16 atoms, 45 k-points, 4 steps): 4.3 min on 16 vCPUs (AMD EPYC).", "Together these used 3.7 vCPU-hours."]}}